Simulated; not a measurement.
{"material": "amorphous SiO₂/largely crystalline HfO₂ with an oxide layer of 50% Al and 50% Sn", "family": "dipole layers between amorphous silica and largely crystalline hafnia", "design": {"dopant": "Al", "codopant": "Sn", "share": 50}, "added_cations_1e14_per_cm2": {"Al": 3.63, "Sn": 3.63}, "method": "Learned potentials made this structure. NEP89 quenched the two films, and PET-MAD relaxed them, and then, with every mass set to 25 u, melted the middle of the stack at 5000 K, held it at 3200 K for 4.5 ps, cooled it to 1400 K in 9 ps and then to 100 K, and relaxed it. r²SCAN at 500 eV (PAW, Γ point, dipole correction) then relaxed it for up to 12 steps, towards 0.12 eV/Å. Atoms tagged 0 stayed where the potentials put them, and those tagged 2 moved as one body. The undoped stacks' and crystalline oxides' values were calculated beforehand in the DFT code, with the same PAW files. A threshold shift is the vacuum step of a blank, which is the same stack with a layer of HfO₂, less this stack's.", "check_against_measurements": "This method missed its check: for six elements, differences between mean shifts were 0.32 V off, where 0.25 was allowed and predicting no change gives 0.44. That supports a large change's direction, and not its size. The other quantities are unchecked. Measured with Al alone, in other stacks: +40 mV for each 10¹⁴/cm² (Suarez-Segovia et al., IEEE Electron Device Letters), and +0.12 V for 0.56 nm of its oxide (Zheng et al., IEEE Transactions on Electron Devices, 2022). No measured shift was compared for Sn.", "limits": "There is no silicon channel, gate metal or fixed charge, and the layer was put at the interface by hand. The potentials have no explicit long-range electrostatics. PET-MAD's energies favour large dipoles more than r²SCAN's do, so it probably exaggerates differences between layers. The slab's free faces can set its gap. The melt's height is fixed by an assumed volume for each oxide, which the added thickness mostly repeats.", "note": "This is one small glass. Its step scatters from glass to glass by 0.6 to 1.2 V, depending on the layer, so only the mean of many is a prediction. A state's shares are as the DFT code divides it among the atoms, and another division would give other shares.", "zero_of_the_shifts": "The blank only adds HfO₂ to HfO₂, which should shift nothing, yet its vacuum step lies 0.26 ± 0.05 V from that of the stack with no layer, for an unknown cause. So the zero of these shifts is unsure by about that much, and those from the blank were mostly more negative than the measured ones.", "threshold_shift_of_all_cells_V": {"mean": 0.034, "standard_error": 0.079, "cells": 118, "mean_from_the_stack_with_no_layer": 0.298}, "r2SCAN": {"vacuum_step_hafnia_less_silica_eV": -2.636, "slab_gap_eV": 3.66, "highest_filled_state_shares": {"Si": 0.03, "O": 0.96, "Hf": 0.0, "Al": 0.01, "Sn": 0.0}, "lowest_empty_state_shares": {"Si": 0.02, "O": 0.57, "Hf": 0.11, "Al": 0.02, "Sn": 0.27}, "threshold_shift_V": 1.675, "largest_force_left_eV_per_angstrom": 0.097, "dopants": {"Al": {"effective_coordination_number": 4.17, "oxygen_bond_angstrom": 1.792, "share_of_its_oxygens_on_Si": 0.18, "share_of_its_oxygens_on_Hf": 0.59}, "Sn": {"effective_coordination_number": 4.82, "oxygen_bond_angstrom": 2.004, "share_of_its_oxygens_on_Si": 0.35, "share_of_its_oxygens_on_Hf": 0.47}}, "Si_O_Si_bridges": 42, "oxygens_on_one_Si": 12, "O_O_bonds": 0}, "structure_from_the_learned_potentials": {"cell_angstrom": [10.5, 10.5, 29.0], "elements": "Si O Si O O Si Si O Si O O O O Si O Si O O O O Si O Si O O Si Si Si O O O O Si O O Si O O O Si O O O Si O Si O O O O O O O Si Si O O O O O O O Si Si Si O Si O O Si O O Hf Hf Hf Hf Hf O O O Hf Hf O Hf Hf O O O O O O Hf O O O O O O Hf Hf O Hf O O O O O O Hf O O O Hf O Hf O Hf Hf O O O O O Hf O Hf O O O O O Hf Hf O Hf Hf O O O O O O O O Al O O Sn Sn O O O O Sn O Sn Al O Al O Al O O O O O", "tags": "1111001010010000000001011110000101010010101000101011001100011111111100112221222221112211211212121111121211121212221211212212121212211221211121221111111111111111111111", "positions_angstrom": [[7.65, 4.984, 9.092], [3.988, 1.832, 9.894], [10.11, 8.069, 11.536], [3.311, 6.911, 11.481], [0.617, 8.298, 5.834], [5.634, 7.336, 8.515], [3.921, 2.368, 11.428], [6.863, 6.361, 8.964], [6.538, 5.899, 13.593], [8.092, 10.269, 7.91], [0.619, 5.64, 5.97], [4.986, 7.993, 9.801], [3.835, 1.949, 5.344], [0.667, 4.243, 6.8], [4.625, 6.351, 7.689], [8.202, 0.136, 6.316], [4.425, 3.103, 7.585], [7.179, 9.641, 5.504], [0.771, 4.534, 8.398], [8.822, 2.155, 8.545], [4.677, 1.736, 8.424], [1.128, 5.782, 10.758], [8.435, 2.931, 7.178], [2.464, 8.773, 9.716], [4.86, 3.666, 11.61], [1.822, 6.592, 12.011], [4.267, 10.285, 13.08], [1.352, 7.004, 6.43], [7.817, 1.752, 6.193], [5.42, 7.312, 5.342], [9.778, 3.491, 6.478], [5.464, 5.849, 14.815], [3.579, 0.453, 5.987], [7.028, 4.351, 13.143], [2.006, 3.444, 6.367], [3.688, 8.275, 10.696], [9.753, 10.49, 5.836], [1.272, 7.04, 8.064], [1.829, 5.871, 13.475], [5.799, 8.831, 5.909], [4.18, 9.376, 11.761], [2.869, 7.014, 5.882], [1.138, 8.085, 12.124], [7.788, 0.97, 8.959], [6.238, 1.427, 8.748], [0.658, 9.84, 6.332], [7.038, 4.193, 10.369], [2.009, 0.063, 5.777], [3.259, 5.814, 18.724], [0.725, 9.852, 7.941], [8.042, 0.493, 10.447], [7.705, 0.727, 12.962], [3.978, 0.544, 7.565], [3.627, 3.347, 6.19], [5.875, 4.994, 16.134], [10.309, 8.292, 9.923], [5.976, 8.555, 7.502], [4.214, 4.76, 5.591], [7.401, 4.099, 7.701], [9.176, 5.387, 9.42], [0.612, 2.683, 14.327], [2.424, 2.779, 11.772], [6.207, 4.519, 11.709], [0.135, 4.815, 9.886], [8.798, 0.283, 11.852], [7.644, 6.906, 14.134], [1.075, 8.498, 8.912], [5.9, 6.117, 12.086], [4.566, 9.791, 5.426], [4.319, 6.324, 6.086], [10.233, 0.976, 11.919], [10.315, 3.586, 10.882], [6.743, 4.402, 22.126], [9.33, 2.648, 23.224], [4.08, 9.651, 23.217], [2.526, 1.275, 18.024], [9.332, 9.648, 23.222], [8.183, 0.902, 23.65], [5.334, 6.149, 21.641], [2.612, 6.15, 21.837], [1.496, 4.402, 22.128], [5.132, 6.066, 19.46], [6.199, 4.408, 20.015], [10.453, 2.806, 19.487], [9.329, 6.147, 23.224], [5.374, 4.404, 23.6], [9.276, 8.114, 20.046], [1.39, 4.255, 20.035], [0.124, 7.903, 23.59], [6.838, 7.232, 19.626], [6.394, 0.896, 20.028], [1.496, 7.902, 22.12], [1.154, 0.846, 19.712], [8.182, 4.402, 23.652], [4.264, 7.918, 19.592], [0.123, 4.397, 23.598], [8.6, 6.61, 17.679], [8.958, 1.517, 19.591], [2.489, 7.686, 18.309], [3.863, 9.513, 15.859], [3.603, 3.201, 18.5], [6.745, 7.896, 22.122], [5.766, 5.997, 17.477], [2.609, 2.653, 21.84], [1.265, 2.864, 17.923], [5.464, 9.975, 14.213], [8.062, 8.867, 15.905], [0.085, 2.644, 21.642], [5.163, 2.621, 19.599], [7.864, 6.147, 21.83], [1.116, 0.559, 16.547], [5.331, 2.659, 21.641], [6.747, 0.901, 22.122], [2.609, 9.652, 21.829], [0.025, 9.513, 19.474], [5.372, 0.903, 23.589], [7.678, 0.88, 18.271], [4.903, 9.81, 19.546], [8.183, 7.894, 23.65], [9.353, 4.478, 18.977], [7.859, 2.653, 21.836], [2.933, 7.905, 23.647], [0.651, 8.483, 17.744], [4.08, 2.653, 23.227], [3.857, 0.982, 19.641], [1.494, 0.901, 22.123], [1.5, 8.125, 20.004], [2.933, 0.9, 23.648], [1.221, 5.464, 17.15], [0.082, 9.652, 21.637], [5.374, 7.902, 23.593], [6.948, 7.902, 17.313], [9.271, 4.681, 16.804], [2.932, 4.404, 23.657], [4.082, 6.152, 23.226], [8.72, 6.354, 19.671], [5.332, 9.647, 21.634], [9.486, 0.366, 15.052], [6.893, 1.064, 16.147], [7.447, 4.608, 16.146], [0.089, 6.146, 21.643], [4.082, 1.024, 16.581], [0.123, 0.896, 23.596], [7.856, 9.648, 21.84], [5.487, 2.1, 16.472], [6.324, 2.438, 18.023], [9.243, 10.093, 17.93], [1.37, 6.409, 15.342], [7.444, 10.374, 14.682], [9.552, 6.722, 12.24], [4.974, 3.68, 16.059], [4.438, 1.291, 12.536], [9.472, 2.694, 16.762], [0.608, 2.637, 12.392], [3.042, 9.971, 14.097], [10.18, 9.398, 16.233], [10.493, 1.745, 15.652], [5.367, 8.379, 16.312], [9.343, 6.773, 13.973], [9.09, 9.199, 12.088], [2.189, 4.398, 18.412], [0.014, 7.926, 14.868], [6.521, 9.62, 18.344], [2.68, 7.738, 16.158], [3.274, 9.602, 17.993], [9.992, 5.483, 15.062]]}, "structure_after_r2SCAN": {"cell_angstrom": [10.5, 10.5, 29.0], "elements": "Si O Si O O Si Si O Si O O O O Si O Si O O O O Si O Si O O Si Si Si O O O O Si O O Si O O O Si O O O Si O Si O O O O O O O Si Si O O O O O O O Si Si Si O Si O O Si O O Hf Hf Hf Hf Hf O O O Hf Hf O Hf Hf O O O O O O Hf O O O O O O Hf Hf O Hf O O O O O O Hf O O O Hf O Hf O Hf Hf O O O O O Hf O Hf O O O O O Hf Hf O Hf Hf O O O O O O O O Al O O Sn Sn O O O O Sn O Sn Al O Al O Al O O O O O", "tags": "1111001010010000000001011110000101010010101000101011001100011111111100112221222221112211211212121111121211121212221211212212121212211221211121221111111111111111111111", "positions_angstrom": [[7.624, 4.974, 9.069], [3.897, 1.801, 9.853], [9.99, 8.043, 11.459], [3.229, 6.956, 11.527], [0.617, 8.298, 5.834], [5.634, 7.336, 8.515], [3.743, 2.393, 11.349], [6.863, 6.361, 8.964], [6.24, 5.938, 13.354], [8.092, 10.269, 7.91], [0.619, 5.64, 5.97], [4.927, 7.966, 9.784], [3.835, 1.949, 5.344], [0.667, 4.243, 6.8], [4.625, 6.351, 7.689], [8.202, 0.136, 6.316], [4.425, 3.103, 7.585], [7.179, 9.641, 5.504], [0.771, 4.534, 8.398], [8.822, 2.155, 8.545], [4.677, 1.736, 8.424], [1.092, 5.755, 10.702], [8.435, 2.931, 7.178], [2.386, 8.754, 9.713], [4.649, 3.716, 11.451], [1.731, 6.559, 11.958], [4.012, 10.345, 12.933], [1.352, 7.004, 6.43], [7.817, 1.752, 6.193], [5.42, 7.312, 5.342], [9.778, 3.491, 6.478], [5.111, 5.905, 14.522], [3.579, 0.453, 5.987], [6.764, 4.374, 13.025], [2.006, 3.444, 6.367], [3.619, 8.26, 10.646], [9.753, 10.49, 5.836], [1.272, 7.04, 8.064], [1.655, 5.76, 13.388], [5.799, 8.831, 5.909], [4.074, 9.452, 11.622], [2.869, 7.014, 5.882], [0.986, 8.007, 12.116], [7.788, 0.97, 8.959], [6.238, 1.427, 8.748], [0.658, 9.84, 6.332], [6.972, 4.125, 10.294], [2.009, 0.063, 5.777], [2.801, 5.844, 18.438], [0.725, 9.852, 7.941], [8.116, 0.441, 10.394], [7.42, 0.658, 12.75], [3.978, 0.544, 7.565], [3.627, 3.347, 6.19], [5.472, 4.996, 15.818], [10.235, 8.297, 9.87], [5.976, 8.555, 7.502], [4.214, 4.76, 5.591], [7.401, 4.099, 7.701], [9.146, 5.377, 9.38], [0.23, 2.862, 14.38], [2.233, 2.74, 11.737], [6.037, 4.495, 11.539], [0.084, 4.793, 9.854], [8.714, 0.262, 11.855], [7.309, 6.98, 13.888], [1.022, 8.49, 8.882], [5.739, 6.107, 11.805], [4.566, 9.791, 5.426], [4.319, 6.324, 6.086], [10.094, 1.018, 12.105], [10.195, 3.603, 10.882], [6.23, 4.453, 21.776], [8.817, 2.7, 22.874], [3.567, 9.702, 22.867], [2.142, 1.309, 17.726], [8.82, 9.699, 22.872], [7.67, 0.953, 23.3], [4.821, 6.2, 21.291], [2.099, 6.202, 21.486], [0.983, 4.453, 21.778], [4.69, 6.112, 19.102], [5.72, 4.455, 19.689], [9.978, 2.775, 19.071], [8.816, 6.198, 22.873], [4.861, 4.455, 23.25], [8.805, 8.173, 19.664], [0.899, 4.224, 19.669], [-0.389, 7.954, 23.24], [6.399, 7.273, 19.283], [5.969, 0.97, 19.691], [0.984, 7.953, 21.77], [0.77, 0.91, 19.384], [7.669, 4.453, 23.302], [3.835, 7.964, 19.272], [-0.39, 4.448, 23.248], [8.192, 6.56, 17.385], [8.641, 1.296, 19.399], [2.036, 7.736, 18.055], [3.474, 9.505, 15.615], [3.162, 3.24, 18.17], [6.232, 7.947, 21.772], [5.364, 5.972, 17.163], [2.096, 2.704, 21.49], [0.841, 2.887, 17.489], [5.134, 9.953, 14.091], [7.707, 8.856, 15.614], [-0.428, 2.695, 21.292], [4.728, 2.665, 19.252], [7.351, 6.198, 21.48], [0.748, 0.538, 16.321], [4.818, 2.71, 21.291], [6.234, 0.952, 21.772], [2.096, 9.703, 21.479], [-0.485, 9.636, 19.141], [4.86, 0.954, 23.239], [7.316, 0.976, 17.963], [4.501, 9.85, 19.172], [7.67, 7.945, 23.3], [8.867, 4.484, 18.746], [7.346, 2.704, 21.485], [2.42, 7.956, 23.297], [0.204, 8.524, 17.462], [3.567, 2.704, 22.876], [3.451, 1.015, 19.329], [0.981, 0.952, 21.772], [1.011, 8.202, 19.698], [2.42, 0.951, 23.298], [0.752, 5.502, 16.926], [-0.431, 9.704, 21.286], [4.861, 7.953, 23.243], [6.585, 7.944, 17.034], [8.817, 4.713, 16.58], [2.42, 4.456, 23.307], [3.569, 6.203, 22.876], [8.291, 6.383, 19.41], [4.819, 9.698, 21.284], [9.118, 0.475, 14.881], [6.531, 1.135, 15.859], [7.045, 4.569, 15.852], [-0.424, 6.198, 21.293], [3.725, 1.026, 16.317], [-0.39, 0.947, 23.246], [7.343, 9.7, 21.49], [5.098, 2.129, 16.144], [5.912, 2.507, 17.7], [8.805, 10.124, 17.551], [0.977, 6.393, 15.132], [7.1, 10.393, 14.472], [9.334, 6.685, 12.045], [4.559, 3.693, 15.696], [4.278, 1.367, 12.498], [8.956, 2.588, 16.859], [0.436, 2.722, 12.444], [2.71, 10.041, 13.853], [9.82, 9.422, 15.913], [10.116, 1.806, 15.632], [4.951, 8.359, 16.138], [8.99, 6.775, 13.74], [9.042, 9.192, 12.099], [1.746, 4.417, 18.093], [-0.342, 7.911, 14.628], [6.165, 9.693, 18.027], [2.265, 7.749, 15.914], [2.854, 9.64, 17.702], [9.59, 5.485, 14.844]]}, "run_times": ["melt and quench of 2 cells with the learned potential PET-MAD, 64 runs (166 atoms): 2,218 to 4,771 s each on 4 vCPUs (AMD EPYC, Intel Xeon).", "r²SCAN relaxation, 128 runs (166 atoms): 93 to 1,556 s each on 16 vCPUs (AMD EPYC, Intel Xeon).", "HSE06 single point, 4 runs (166 atoms): 420 to 564 s each on 16 vCPUs (AMD EPYC)."]}